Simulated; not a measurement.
{"formula": "Ag2MgSnTe4", "space_group": "I-4", "property": "piezoelectric response", "method": {"name": "r²SCAN+rVV10, from the Berry phases and stresses of strained cells, the Born charges and the vibrations at Γ, at 0 K, with the response to a field in r²SCAN", "program": "dft", "known_error": "In our tests of r²SCAN on three crystals like wurtzite, d₃₃ was 2 to 20% from the measured one, and a soft crystal's coefficients, or those whose electrons' and atoms' parts largely cancel, can be much further off."}, "notes": ["The coefficients are the independent ones of one domain, in Voigt's notation, with x along a and y in the plane of a and b. e is for a held strain, and d for a free crystal.", "The values leave out spin–orbit coupling.", "The remaining notes are on the crystal's structure and ground state.", "r²SCAN+rVV10 puts Cu's and Ag's filled d levels too high, so such a compound's gap is typically 0.6 to 1.1 eV too narrow, and can close.", "With spin–orbit coupling a gap in r²SCAN+rVV10 is usually too narrow, so it needn't be nearer the real one than the gap without."], "caution": "Some of these results are doubtful; see the notes after them.", "structure": {"cell": {"a": 6.453, "c": 12.692}, "sites": [["Ag", "2a", 0, 0, 0], ["Ag", "2c", 0, 0.5, 0.25], ["Mg", "2b", 0, 0, 0.5], ["Sn", "2d", 0, 0.5, 0.75], ["Te", "8g", 0.2482, 0.25, 0.8759]], "relaxed_in": "r²SCAN+rVV10", "starting_structure": "a calculated one from the Alexandria database"}, "values": {"largest_longitudinal_e_C_per_m2": null, "largest_longitudinal_d_pC_per_N": null, "largest_shear_d_pC_per_N": null, "size_of_hydrostatic_d_pC_per_N": null, "largest_longitudinal_g_mV_m_per_N": null, "largest_thickness_coupling_k2_percent": null, "largest_shear_thickness_coupling_k2_percent": null, "largest_clamped_film_e31f_C_per_m2": null, "largest_harvesting_figure_GPa": null, "e_C_per_m2": null, "d_pC_per_N": null}, "ground_state": {"method": "r²SCAN+rVV10", "program": "dft", "energy_above_hull_meV_per_atom": 35, "magnetic_order": "none"}, "notes_on_the_results": {"notes": ["The numbers that follow are only as calculated, and are too unsure to count as results. The response to a field didn't converge with the k-points. The DFT code puts the error of ε∞ at 1.1.", "Piezoelectric stress coefficients, with x along a and y in the plane of a and b: e₁₄ = −0.13, e₁₅ = −0.03, e₃₁ = −0.01 and e₃₆ = −0.09 C/m². Strain coefficients, for a free crystal, as calculated but too unsure to count: d₁₄ = −7.2, d₁₅ = −1.8, d₃₁ = −0.9 and d₃₆ = −5.1 pC/N.", "Elastic constants, with the atoms free and no field: C₁₁ = 52.5, C₁₂ = 37.5, C₁₃ = 37.9, C₃₃ = 52.2, C₄₄ = 17.4, C₆₆ = 18.0 and C₁₆ = −0.1 GPa.", "The longitudinal e is largest in size along (x, y, z) = (0.64, 0.51, 0.58), at −0.14 C/m². Of that, +0.53 comes from the electrons with the atoms held, and −0.67 from the atoms' shifts.", "A plate's most nearly longitudinal thickness vibration has a coupling k² of up to 0.3%, with the plate's normal along (x, y, z) = (0.65, 0.50, 0.57). Along it, the static permittivity with the cell held is 11.3, and the stiffness against stretching is 66 GPa. A shear thickness vibration's k² is up to 1.0%, with the normal along (x, y, z) = (0.79, 0.62, 0.00).", "In a film that its substrate holds in the plane, the transverse coefficient e₃₁,f, which is the charge on its faces for a stretch in the plane, is up to 0.14 C/m² in size, with the film's normal along (x, y, z) = (0.62, 0.52, 0.59). The harvesting figure e₃₁,f²/ε is up to 0.2 GPa, with the normal along (x, y, z) = (0.62, 0.52, 0.58), where the film's relative permittivity is 11.4.", "In size, the largest longitudinal d is 3.9 pC/N, along (x, y, z) = (0.65, 0.50, 0.58). The largest voltage coefficient g of a plate with electrodes on its faces, which is d over the free crystal's permittivity, both along its normal, is 38.5 mV m/N, along (x, y, z) = (0.65, 0.50, 0.57). The largest shear coefficient of any cut is 7.4 pC/N in size, with the field along (x, y, z) = (0.12, 0.99, 0.00), and the shear in the plane normal to the field. The crystal isn't polar, so an equal pressure on all sides gives no polarisation.", "The electrons' and the atoms' parts largely cancel, so e and the figures that follow from it are rough."]}, "run_times": {"this_property": ["r²SCAN+rVV10 finite-difference Γ-point phonons with their ground state (8 atoms, 128 k-points): 6.8 min on 16 vCPUs (AMD EPYC).", "r²SCAN DFPT permittivity and Born charges with their ground state, 2 runs (8 atoms): 1.9 min (128 k-points, 256-point k-mesh for the field's response in a reduced basis) and 17 min (600 k-points, 1,920-point k-mesh for the field's response in a reduced basis) on 16 vCPUs (AMD EPYC).", "r²SCAN+rVV10 single point with Berry-phase polarisation, 5 runs (8 atoms, 7×7×7 k-mesh): 57 s to 2.2 min each on 16 vCPUs, summing to 7.8 min.", "Together these used 8.8 vCPU-hours."]}}